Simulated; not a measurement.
{"formula": "ZnGa2S4", "space_group": "P-42m", "property": "point defect", "of": {"defect": "interstitial Ga"}, "method": {"name": "r²SCAN supercell at one k-point, searched from several starting structures in PBEsol, corrected for its size, and set against HSE06's band edges", "program": "VASP 6.6.1, with our DFT code for the band edges and the permittivity, and pydefect 0.10.1 for the correction"}, "notes": ["Charges from +3 to −1 were calculated, in a supercell of 56 atoms whose images lie 10.8 Å apart. There, at one mean-value k-point, away from Γ, VASP relaxed 26 defect structures with PBEsol, and then, with r²SCAN, the best at each charge that the defect held. A relaxation stops, often at its first step in the second functional, once it is predicted to gain under 4 meV more in the first or 8 meV in the second, and that gain is counted. One that runs out of steps may have up to 50 meV left. The size correction (after Kumagai and Oba) uses a static permittivity of 8.5 to 9.1 by axis.", "The remaining notes are on the crystal's structure and ground state.", "A real form can lie above another if it is made at high pressure or temperature. DFT can also misrank two forms, as r²SCAN puts rutile above anatase, and hcp Co above bcc.", "The gap in r²SCAN is typically 20 to 30% too narrow, by our tests."], "caution": "Some of these results are doubtful; see the notes after them.", "structure": {"cell": {"a": 5.191, "c": 5.387}, "sites": [["Zn", "1a", 0, 0, 0], ["Ga", "2f", 0.5, 0, 0.5], ["S", "4n", 0.2621, 0.2621, 0.2453]], "relaxed_in": "r²SCAN", "starting_structure": "a calculated one from the Materials Project"}, "values": {"host_band_gap_eV": 3.17, "stable_charges": [3, 1, 0, -1], "further_charges_may_be_stable": true, "transition_levels": [{"charges": "+3/+1", "above_valence_band_eV": 2.19, "below_conduction_band_eV": 0.98}, {"charges": "+1/0", "above_valence_band_eV": null, "below_conduction_band_eV": null}, {"charges": "0/-1", "above_valence_band_eV": 3.02, "below_conduction_band_eV": 0.15}], "formation_energy_with_fermi_level_at_valence_band_top_eV": {"+3": -3.6, "+1": 0.79, "0": null, "-1": 6.58}, "formation_energy_with_fermi_level_in_mid_gap_eV": 1.16, "growth_for_these_energies": {"favours_the_defect": "most", "chemical_potentials_from_elements_at_0_K_eV": {"Ga": -0.45}, "in_equilibrium_with": ["solid ZnS from the Materials Project", "solid GaS from the Materials Project"]}, "opposite_growth": {"chemical_potentials_from_elements_at_0_K_eV": {"Ga": -2.11}, "in_equilibrium_with": ["elemental S", "solid ZnS from the Materials Project"], "adds_to_formation_energy_eV": 1.65}, "unpaired_electrons": {"+3": 0, "+1": 0, "0": null, "-1": 0}}, "ground_state": {"method": "r²SCAN", "program": "our DFT code", "energy_above_hull_meV_per_atom": 9, "magnetic_order": "none"}, "notes_on_the_results": {"notes": ["Aligned by the mean electrostatic potential, HSE06's valence-band top lies 0.42 eV below r²SCAN's, and its conduction-band bottom 0.21 eV above r²SCAN's, whose gap is 2.55 eV with the supercell's settings. Unless it is said below, a deep level stays put while those edges move, so its depth changes by that edge's shift.", "The level (+3/+1) takes more than one electron at once, but there the charge +2 lies 0.05 eV higher with its electron self-trapped (and its self-interaction taken out), so near that a negative U isn't shown.", "At a charge of +3, it has 4 S at 2.27 to 2.35 Å, and one Zn atom has moved 3.7 Å away from it. At a charge of +1, it has 3 S at 2.43 to 2.47 Å, 1 Zn at 2.76 Å and 2 Ga at 2.82 to 2.89 Å. At a charge of 0, with one unpaired electron and 48% of the atoms' spin on two Ga, it has 3 S at 2.25 to 2.58 Å and 1 Ga at 2.42 Å, and one S atom has moved 1.0 Å away from it. At a charge of −1, it has 3 S at 2.32 to 2.70 Å, 1 Ga at 2.47 Å and 1 Zn at 2.81 Å, and one S atom has moved 1.1 Å away from it.", "From its element at 0 K, whatever else that would form, it costs 0.45 eV less.", "The following capture's numbers are only for information, and aren't settled, since one of its two states is never stable. At a charge of +2 the defect can capture a hole from the valence-band top, which frees 2.24 eV. Its luminescence isn't settled, since the defect has no clear centre, which the size correction needs for a change of charge with the atoms held, so these numbers are only for information. The atoms then move, and give 0.69 eV to phonons, so the emission peaks at 1.56 eV. Of that relaxation, 0.07 eV is the correction for the cell's size, mostly for the ions' polarisation beyond it. The motion and its forces are only those within the cell. By the forces that set off that motion, the phonons' mean energy is 34 meV, and so the Huang–Rhys factor is 20. That makes the band 0.36 eV wide at half its height in the cold, and 0.47 eV at 300 K. The two states' parabolas cross 0.88 eV up, which is the classical barrier to capture without light. Any error in HSE06's gap passes into these energies. This capture is at the level (+3/+2), 2.24 eV above the valence-band top and 0.93 eV below the conduction-band bottom. That isn't among the levels above, since the state at a charge of +2 misses being stable by 0.05 eV where it comes nearest. In that state the electron traps itself. 40% of its orbital is on one Ga, with 44% in all on four S nearby. The Ga's 4 bonds to S, of 2.27 to 2.35 Å, lengthen by between 0.15 and 0.18 Å. Stiff modes rule the phonons' mean energy, so the Huang–Rhys factor is a lower bound. In our tests in GaN, this method's emission peaks were 0.15 to 0.9 eV too low.", "At charges of +3, +1 and −1, ten of the structures began with this Ga exchanged with a nearby Zn, or in a further void, between cations. Low-lying results were relaxed at neighbouring charges too. The promising ones were relaxed with r²SCAN too, and were to count only where they lay over 0.05 eV below the best other structure. In VASP's runs with r²SCAN, those led to a lower structure than the rest of the search did, by 0.44 eV at +3. At +3 this Ga has taken the place of one Zn, and lies 0.09 Å from that site. So the defect is there really Ga on Zn's site, with an interstitial Zn 3.79 Å away. At +3 that Zn has 4 S at 2.30 to 2.34 Å. No barrier between the forms was calculated, so a higher one may persist, with other levels. Not every stable charge has that form, and a level between two forms holds only in equilibrium, since the atoms have to change places. The distortions that might trap a carrier at +3 were sought only on the Ga and the atoms nearest it, which needn't include the displaced Zn. Once this Ga has the site of one Zn, and that atom lies about 4.0 Å away or more, the two are taken as separate defects, and aren't counted here. In PBEsol such a pair lies below the structure that is counted, by about 0.1 eV at +3, with the Zn 6.5 Å away. So there, and perhaps at other charges, the defect is only metastable. Once it has parted, its energies, levels and stable charges would be those two defects', and not these.", "Where this defect's charge is +3 or +2, an atom has left its site, or a carrier lies some way off, so the defect has no clear centre. The size correction's point charge is then put at whichever of several places, among the defect's parts, makes the correction largest. One point charge describes so extended a defect only roughly, so those energies and their levels are less sure.", "With the Fermi level at the valence-band top, the formation energy is −1.36 eV at a charge of +2. By these runs that charge is never stable.", "With the Fermi level near enough to the valence-band top its energy is below zero, so it would form until it had pushed the Fermi level back.", "The size correction reaches 2.2 eV, so the energy at a charge of +3 is less sure. The level (0/−1) lies inside r²SCAN's own conduction band, and would leave the gap if it moved with that edge to HSE06's. Each charge's spin was chosen at a k-point that splits degenerate levels, and in PBEsol unless another came close there, so a higher one may be the true one. Only its likeliest places were calculated, so a lower one may have been missed. Only the nearest neighbours are listed, so longer bonds may be left out. HSE06 often makes so wide a gap too narrow, by a few tenths of an eV or, in the widest, by over 2 eV, so levels may lie further from one edge or both than is given, and one just inside the true gap may be missed. The edges' error also passes into the formation energies of charged states, and of those with a shallow or localised carrier.", "At some charges this defect may be lower with a carrier that traps itself beside it, since such a trap wasn't sought at every charge. So the values that this is likeliest to change aren't given, and the others are for the structures that were found.", "The remaining notes are on the crystal's structure and ground state.", "The crystal lies 9 meV per atom above another structure of this formula, one from the Materials Project in space group I-4."], "on_the_method": {"known_error": "This sort of defect wasn't checked systematically, but donors' levels deeper than 0.1 eV were 0.4 eV from measured ones on average, and anion vacancies' 0.6 eV; formation energies were 0.5 eV off for Schottky and Frenkel pairs, nearly all in halides, and a like calculation of neutral oxygen vacancies was 0.8 eV off."}}, "run_times": {"this_property": ["Our DFT code, r²SCAN single point (7 atoms, 54 k-points): 8 s on 4 vCPUs (Intel Xeon).", "Our DFT code, HSE06 single point with band energies, 2 runs (7 atoms, 54 k-points): 19 s (bands at 1 k-point) and 43 s (bands at 4 k-points) on 16 vCPUs (Intel Xeon).", "Our DFT code, r²SCAN single point with band energies (7 atoms, 128 k-points, bands at 4 k-points): 9 s on 4 vCPUs (Intel Xeon).", "Our DFT code, r²SCAN DFPT Γ-point phonons, permittivity and Born charges with their ground state (7 atoms, 96 k-points, further k-points of its own for the field's response): 44 s on 4 vCPUs (AMD EPYC 9R45).", "pydefect, finite-size charge corrections, 37 runs: 2 to 6 s each on 4 vCPUs, summing to 1.7 min.", "Its runs, timed or not, include those on the perfect crystal, and any on an element, but not those behind its hull of competing phases."]}}